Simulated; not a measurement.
{"formula": "K3Y2HfS6", "space_group": "C2/m", "property": "electric field gradients and quadrupole couplings", "method": {"name": "r²SCAN", "program": "dft", "known_error": "In our tests on 74 crystals, 83 quadrupole couplings of various elements lay typically 10% from the measured ones, and within 25% four times in five, though small ones can be far off."}, "notes": ["The gradients are for atoms at rest. Vzz is the tensor's principal value of largest size. A coupling is the size of eQVzz/h, for the isotope's tabulated quadrupole moment Q (Stone, IAEA, INDC(NDS)-0833, 2021). A site's number counts its element's sites in the structure's order.", "Spin–orbit coupling is left out, which can move the gradients at and beside Hf. In our tests it moved some heavy elements' by next to nothing, and Bi's in Bi₂Se₃ by over half."], "caution": "Some of these results are doubtful; see the notes after them.", "values": {"sites": {"K1": {"Vzz_1e21_V_per_m2": -2.42, "asymmetry": 0.2, "Vzz_axis": "at 39° to its shortest bond (to S)", "isotope": "39K", "quadrupole_coupling_size_MHz": 3.53, "highest_NQR_line_MHz": 1.78}, "K2": {"Vzz_1e21_V_per_m2": -2.26, "asymmetry": 0.03, "Vzz_axis": "at 38° to its shortest bond (to S)", "isotope": "39K", "quadrupole_coupling_size_MHz": 3.3, "highest_NQR_line_MHz": 1.65}, "Y": {"Vzz_1e21_V_per_m2": 1.43, "asymmetry": 0.06}, "Hf": {"Vzz_1e21_V_per_m2": -1.41, "asymmetry": 0.31, "isotope": "177Hf", "quadrupole_coupling_size_MHz": 115, "highest_NQR_line_MHz": 24.3}, "S1": {"Vzz_1e21_V_per_m2": 1.79, "asymmetry": 0.15, "isotope": "33S", "quadrupole_coupling_size_MHz": 3.0, "highest_NQR_line_MHz": 1.5}, "S2": {"Vzz_1e21_V_per_m2": 1.76, "asymmetry": 0.17, "isotope": "33S", "quadrupole_coupling_size_MHz": 2.96, "highest_NQR_line_MHz": 1.49}}}, "structure": {"cell": {"a": 6.803, "b": 11.782, "c": 7.671, "beta": 107.23}, "sites": [["K", "2a", 0, 0, 0], ["K", "4g", 0, 0.3297, 0], ["Y", "4h", 0, 0.1663, 0.5], ["Hf", "2d", 0, 0.5, 0.5], ["S", "4i", 0.2513, 0, 0.7023], ["S", "8j", 0.2255, 0.3417, 0.7015]], "relaxed_in": "r²SCAN", "starting_structure": "a calculated one from the Alexandria database"}, "ground_state": {"method": "r²SCAN", "program": "dft", "energy_above_hull_meV_per_atom": 34, "magnetic_order": "none"}, "notes_on_the_results": {"notes": ["At Y, Hf, S1 and S2, a coarser mesh of k-points may change the gradient by up to a quarter, or by 0.04 × 10²¹ V/m² where it is small.", "The remaining notes are on the crystal's structure and ground state.", "The ground state's Fermi level lies about 0.4 eV above a gap of about 2.4 eV, with 1 electron between them for every 12 atoms."]}, "run_times": {"this_property": ["r²SCAN single point with electric field gradients, 2 runs (12 atoms): 23 s (360 k-points) and 31 s (648 k-points) on 16 vCPUs (Intel Xeon)."]}}